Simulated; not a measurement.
{"material": "TiCu", "structure_type": "space group P4/nmm", "space_group": "P4/nmm (129)", "method": "Plane-wave PAW DFT, on a perfect, fully ordered crystal. r²SCAN, PBEsol and RPBE each relaxed it at 0 K within its space group, and searched its primitive cell for a lower electronic or magnetic state. Each keeps its own lattice. The main method is r²SCAN, whose lattice and moments any further method takes, with no such search. Spin–orbit coupling is left out unless it's named. Each film or square line is a flawless single crystal at 295 K, with the bulk's bands, and with walls that are assumed to scatter every electron diffusely. Grain boundaries, liners, surface states and confinement are left out, so the narrowest widths only show that model's limit. It's solved in the relaxation-time approximation, in which each state takes the transport time of the nearest patch of the Fermi surface in the bulk's full Boltzmann solution for scattering by phonons. A mean is over 192 evenly spread orientations, as for long grains in series.", "lab_check": "This model passed its lab check on elemental metals' films. With diffuse faces the main method differed from 16 measured rises in resistivity of thin single-crystal films, of 6 elemental metals and nearly all from one laboratory, by 39% on average (12 too low), where our limit for passing is 50%, and gave about half of the one magnet's. It differed from 12 less certain values by a factor of 1.5 on average. An earlier study of this model missed a stricter limit on more films. Lines are unchecked. No compound has a firm check.", "conventional_cell_by_method": {"r²SCAN": {"a_A": 3.0995, "c_A": 5.8723}, "PBEsol": {"a_A": 3.077, "c_A": 5.8389}, "RPBE": {"a_A": 3.1539, "c_A": 5.9845}}, "primitive_cell_in_r²SCAN": {"vectors_A": [[3.0995, 0.0, 0.0], [0.0, 3.0995, 0.0], [0.0, 0.0, 5.8723]], "fractional_sites": [["Ti", 0.5, 0.0, 0.1459], ["Ti", 0.0, 0.5, 0.8541], ["Cu", 0.5, 0.0, 0.6091], ["Cu", 0.0, 0.5, 0.3909]]}, "largest_difference_from_a_fuller_solution_on_the_Cartesian_axes_at_5_to_20_nm_percent": {"r²SCAN": 1.8, "PBEsol": 1.6, "RPBE": 1.5}, "widths_nm": [2, 3, 4, 5, 7, 10, 15, 20, 30, 50], "mean_resistivity_uohm_cm": {"r²SCAN": {"bulk": 19.5, "film": [46.8, 38.3, 33.8, 31.0, 27.7, 25.1, 23.1, 22.2, 21.2, 20.5], "line": [78.1, 58.6, 48.7, 42.7, 35.8, 30.7, 26.7, 24.8, 22.9, 21.5]}, "PBEsol": {"bulk": 16.6, "film": [41.1, 33.5, 29.5, 27.0, 24.0, 21.7, 19.9, 19.0, 18.1, 17.5], "line": [69.8, 52.1, 43.1, 37.7, 31.4, 26.8, 23.2, 21.4, 19.7, 18.4]}, "RPBE": {"bulk": 19.5, "film": [46.4, 38.0, 33.6, 30.8, 27.5, 25.0, 23.0, 22.1, 21.1, 20.4], "line": [77.4, 58.1, 48.3, 42.4, 35.6, 30.5, 26.5, 24.6, 22.8, 21.4]}}, "least_and_most_of_the_orientations_tried_in_r²SCAN_uohm_cm": {"film": {"5 nm": [22.5, 41.6], "10 nm": [19.4, 33.8], "20 nm": [17.7, 29.8]}, "line": {"5 nm": [30.4, 56.8], "10 nm": [23.3, 41.2], "20 nm": [19.6, 33.3]}}, "by_top_face_in_r²SCAN_uohm_cm": {"(001), with the current along [100]": {"film": {"5 nm": 22.5, "10 nm": 19.4, "20 nm": 17.7}, "line": {"5 nm": 34.1, "10 nm": 24.8, "20 nm": 20.2}}, "(001), with the current at right angles to [100]": {"film": {"5 nm": 22.5, "10 nm": 19.4, "20 nm": 17.7}, "line": {"5 nm": 34.1, "10 nm": 24.8, "20 nm": 20.2}}, "(100), with the current along [010]": {"film": {"5 nm": 26.7, "10 nm": 21.4, "20 nm": 18.6}, "line": {"5 nm": 34.0, "10 nm": 24.8, "20 nm": 20.2}}, "(100), with the current at right angles to [010]": {"film": {"5 nm": 41.0, "10 nm": 33.6, "20 nm": 29.7}, "line": {"5 nm": 56.7, "10 nm": 41.1, "20 nm": 33.3}}, "(110), with the current along [1-10]": {"film": {"5 nm": 23.9, "10 nm": 20.2, "20 nm": 18.1}, "line": {"5 nm": 30.4, "10 nm": 23.3, "20 nm": 19.6}}, "(110), with the current at right angles to [1-10]": {"film": {"5 nm": 41.5, "10 nm": 33.8, "20 nm": 29.8}, "line": {"5 nm": 56.8, "10 nm": 41.2, "20 nm": 33.3}}, "(101), with the current along [010]": {"film": {"5 nm": 26.8, "10 nm": 21.3, "20 nm": 18.6}, "line": {"5 nm": 34.4, "10 nm": 25.1, "20 nm": 20.4}}, "(101), with the current at right angles to [010]": {"film": {"5 nm": 39.9, "10 nm": 31.6, "20 nm": 27.6}, "line": {"5 nm": 54.1, "10 nm": 38.5, "20 nm": 30.8}}, "(111), with the current along [1-10]": {"film": {"5 nm": 24.0, "10 nm": 20.2, "20 nm": 18.1}, "line": {"5 nm": 30.6, "10 nm": 23.4, "20 nm": 19.7}}, "(111), with the current at right angles to [1-10]": {"film": {"5 nm": 40.5, "10 nm": 32.6, "20 nm": 28.5}, "line": {"5 nm": 55.7, "10 nm": 39.8, "20 nm": 31.9}}}, "mean_resistivity_of_a_10_nm_line": {"range_across_methods_as_percent_of_their_mean": 13.0, "over_copper's_in_the_same_functional": {"r²SCAN": 3.78, "PBEsol": 3.33, "RPBE": 3.51}}, "mean_resistivity_of_a_5_nm_line": {"range_across_methods_as_percent_of_their_mean": 12.0, "over_copper's_in_the_same_functional": {"r²SCAN": 2.94, "PBEsol": 2.63, "RPBE": 2.75}}, "run_times": ["r²SCAN relaxation of the crystal, with a search for lower electronic states, in the DFT code (4 atoms): 67 s on 32 vCPUs (AMD EPYC 9755).", "PBEsol relaxation of the crystal, with a search for lower electronic states, in the DFT code (4 atoms): 164 s on 32 vCPUs (Intel Xeon).", "RPBE relaxation of the crystal, with a search for lower electronic states, in the DFT code (4 atoms): 58 s on 32 vCPUs (AMD EPYC 9755).", "r²SCAN phonons and phonon-limited resistivity, in the DFT code (4 atoms): 387 s on 32 vCPUs (AMD EPYC).", "PBEsol phonons and phonon-limited resistivity, in the DFT code (4 atoms): 485 s on 32 vCPUs (AMD EPYC 9755).", "RPBE phonons and phonon-limited resistivity, in the DFT code (4 atoms): 173 s on 32 vCPUs (AMD EPYC)."]}